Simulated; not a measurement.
{"formula": "ErFe2Ge2", "space_group": "I4/mmm", "property": "magnetic moments under pressure", "method": {"name": "r²SCAN, from cells of slightly less and more volume with the shape and atoms relaxed, at 0 K", "program": "our DFT code", "known_error": "In our tests of r²SCAN on three strongly magnetic metals, the net moment's fall with pressure was within 12% of the measured one in two of them, but three times too small in YFe₂, and in 29 crystals whose d ln m/d ln V was 1 or more, another meta-GGA found no magnetic order in half, and typically differed by a factor of two in the rest; none of those tests used our PAW files with 4f in the core."}, "notes": ["The remaining notes are on the crystal's structure and ground state.", "Er is calculated as trivalent, with its 4f electrons held in the core, so their moment and levels are left out. Its PAW file is pslibrary's, regenerated with an added f projector that was set by agreement with VASP.", "r²SCAN can give a metal moments that are too large, or that the real one lacks, and can choose the wrong order."], "values": {"log_moment_slope_with_log_volume": 0.56, "hydrostatic_bulk_modulus_GPa": 119}, "structure": {"cell": {"a": 3.887, "c": 10.851}, "sites": [["Er", "2a", 0, 0, 0], ["Fe", "4d", 0, 0.5, 0.25], ["Ge", "4e", 0, 0, 0.3867]], "relaxed_in": "r²SCAN", "starting_structure": "a calculated one from the Materials Project"}, "ground_state": {"method": "r²SCAN", "program": "our DFT code", "energy_above_hull_meV_per_atom": 0, "magnetic_order_without_4f_moments": "ferromagnetic"}, "notes_on_the_results": {"notes": ["With 2% less and more volume (steps of 0.02 in ln V), and the shape and atoms relaxed, in the same magnetic order, the pressure changes by +2.48 and −2.26 GPa, which is a bulk modulus of 119 GPa. Each 1% of volume changes a by 0.34% and c by 0.32%.", "The integral of the spin density's size, which is 1.24 μB per atom, changes by −1.14% when squeezed and by +1.12% when stretched, so d ln m/d ln V is 0.56. The net moment changes by −0.038 and +0.038 μB per formula unit."]}, "run_times": {"this_property": ["Our DFT code, r²SCAN relaxation in a fixed cell, 5 runs (5 atoms, 1,125 k-points, spin-polarised): from 10 s (2 steps) to 13 s (3 steps) on 16 vCPUs (AMD EPYC), summing to 58 s."]}}